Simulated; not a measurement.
{"formula": "MnPtF6", "space_group": "R-3", "property": "refractive index and optical absorption", "method": {"name": "r²SCAN+U by independent particles, moved to HSE06's gap, without excitons, local fields, phonons or spin–orbit coupling", "program": "dft", "known_error": "We have no test on magnets, and in our tests on 54 other crystals with direct gaps over 1.2 eV, it missed the refractive index measured below the gap by 3% on average."}, "notes": ["In a magnet one shift for all transitions is crude, and those within an ion's own shell, which colour many such crystals, are missing. If p, d or f levels of Pt form a band edge, spin–orbit coupling mixes them, which can brighten a weak or forbidden transition, though not one that parity forbids.", "The onsets share the error of HSE06's gap. In our tests on 44 magnetic insulators of 3d metals, HSE06 missed the measured gap, mostly an edge of absorption, by 0.7 eV on average, and was usually too wide.", "The remaining notes are on the crystal's structure and ground state.", "In our tests on five chlorides and bromides, the gap in r²SCAN with a U was up to 1.5 eV too narrow. We have tested no fluoride, whose gap may be several eV too narrow.", "r²SCAN+U can choose the wrong magnetic order, or give one to a crystal that really has none."], "caution": "Some of these results are doubtful; see the notes after them.", "structure": {"cell": {"a": 5.079, "c": 14.205}, "sites": [["Mn", "3a", 0, 0, 0], ["Pt", "3b", 0, 0, 0.5], ["F", "18f", 0.0152, 0.3637, 0.2472]], "relaxed_in": "r²SCAN+U (U = 1.7 eV on Mn)", "starting_structure": "a measured one from the Crystallography Open Database"}, "values": {"refractive_index_at_long_wavelengths": 1.8, "electronic_permittivity": 3.23, "refractive_index_at_589_nm": 1.88, "refractive_index_at_589_nm_by_polarisation": {"across c": 1.86, "along c": 1.93}, "birefringence_at_long_wavelengths": 0.053, "birefringence_at_589_nm": 0.07, "abbe_number": 10, "onset_of_direct_absorption_at_1_per_μm_eV": 3.49, "onset_above_band_gap_eV": 0.01, "onset_of_direct_absorption_at_10_per_μm_eV": 3.54, "direct_absorption_at_589_nm_per_μm": 0, "efficiency_of_an_ideal_solar_cell_0.5_μm_thick_by_direct_absorption_percent": 1.3}, "ground_state": {"method": "r²SCAN+U", "program": "dft", "energy_above_hull_meV_per_atom": 0, "magnetic_order": "antiferromagnetic"}, "notes_on_the_results": {"notes": ["Every transition is moved up by 1.18 eV, which makes the least direct gap 3.49 eV, as in HSE06. That is also its band gap, to within 0.02 eV.", "The transition across r²SCAN+U's least direct gap is forbidden or nearly so: its Kane energy 2|p|²/m is under 0.01 eV. No transition at that point up to 3.0 eV higher has a mean Kane energy of 1 eV. But absorption is strong just above that gap, so the transition across the least direct gap doesn't describe the edge.", "The polarisations' onsets lie close together: their spread, from where one reaches 1 per μm to where all do, is 0.01 eV.", "Up to 10 eV, the mean ε₂, smoothed, has peaks of 7.6 at 3.7 eV, 1.6 at 5.2 eV, 2.6 at 7.2 eV and 7.8 at 9.0 eV.", "The order of its spins splits polarisations that the given structure makes alike, so the spread of the onsets is unsure, and the birefringence may owe something to that order."]}, "run_times": {"this_property": ["HSE06 single point with band energies (16 atoms, 32 k-points, bands at 6 k-points, spin-polarised): 5.2 min on 16 vCPUs (Intel Xeon).", "r²SCAN+U single point with independent-particle optics, 2 runs (16 atoms, 256 k-points, spin-polarised): 29 s (1 k-point for the optics, 43 empty bands) and 48 min (67 empty bands) on 16 vCPUs (AMD EPYC).", "Together these used 14 vCPU-hours."]}}